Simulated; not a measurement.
{"material": "amorphous SiO₂/largely crystalline HfO₂ with an oxide layer of 75% Be and 25% Mg", "family": "dipole layers between amorphous silica and largely crystalline hafnia", "design": {"dopant": "Be", "codopant": "Mg", "share": 25}, "added_cations_1e14_per_cm2": {"Be": 5.44, "Mg": 1.81}, "method": "Learned potentials made this structure. NEP89 quenched the two films, and PET-MAD relaxed them, and then, with every mass set to 25 u, melted the middle of the stack at 5000 K, held it at 3200 K for 4.5 ps, cooled it to 1400 K in 9 ps and then to 100 K, and relaxed it. r²SCAN at 500 eV (PAW, Γ point, dipole correction) then relaxed it for up to 12 steps, towards 0.12 eV/Å. Atoms tagged 0 stayed where the potentials put them, and those tagged 2 moved as one body. The undoped stacks' and crystalline oxides' values were calculated beforehand in the DFT code, with the same PAW files. A threshold shift is the vacuum step of a blank, which is the same stack with a layer of HfO₂, less this stack's.", "check_against_measurements": "This method missed its check: for six elements, differences between mean shifts were 0.32 V off, where 0.25 was allowed and predicting no change gives 0.44. That supports a large change's direction, and not its size. The other quantities are unchecked. No measured shift was compared for Be.", "limits": "There is no silicon channel, gate metal or fixed charge, and the layer was put at the interface by hand. The potentials have no explicit long-range electrostatics. PET-MAD's energies favour large dipoles more than r²SCAN's do, so it probably exaggerates differences between layers. The slab's free faces can set its gap. The melt's height is fixed by an assumed volume for each oxide, which the added thickness mostly repeats.", "note": "This is one small glass. Its step scatters from glass to glass by 0.6 to 1.2 V, depending on the layer, so only the mean of many is a prediction. A state's shares are as the DFT code divides it among the atoms, and another division would give other shares.", "zero_of_the_shifts": "The blank only adds HfO₂ to HfO₂, which should shift nothing, yet its vacuum step lies 0.26 ± 0.05 V from that of the stack with no layer, for an unknown cause. So the zero of these shifts is unsure by about that much, and those from the blank were mostly more negative than the measured ones.", "threshold_shift_of_all_cells_V": {"mean": 0.016, "standard_error": 0.08, "cells": 127, "mean_from_the_stack_with_no_layer": 0.277}, "r2SCAN": {"vacuum_step_hafnia_less_silica_eV": -1.256, "slab_gap_eV": 3.82, "highest_filled_state_shares": {"Si": 0.04, "O": 0.94, "Hf": 0.0, "Be": 0.02, "Mg": 0.0}, "lowest_empty_state_shares": {"Si": 0.0, "O": 0.45, "Hf": 0.55, "Be": 0.0, "Mg": 0.0}, "threshold_shift_V": -0.661, "largest_force_left_eV_per_angstrom": 0.434, "dopants": {"Be": {"effective_coordination_number": 3.14, "oxygen_bond_angstrom": 1.576, "share_of_its_oxygens_on_Si": 0.5, "share_of_its_oxygens_on_Hf": 0.56}, "Mg": {"effective_coordination_number": 4.33, "oxygen_bond_angstrom": 2.033, "share_of_its_oxygens_on_Si": 0.38, "share_of_its_oxygens_on_Hf": 0.62}}, "Si_O_Si_bridges": 41, "oxygens_on_one_Si": 14, "O_O_bonds": 0}, "structure_from_the_learned_potentials": {"cell_angstrom": [10.5, 10.5, 27.0], "elements": "Si Si O O Si O Si O O O O O Si O O O Si O O O O Si O O Si O O O O O Si O O O O O O Si O O Si O O O Si O O O O O O Si O Si O O O Si O Si Si O Si Si Si Si Si O Si O Si O O O O Hf O Hf O O Hf O O Hf Hf Hf O Hf Hf O Hf O O O O O O O O Hf Hf O O O Hf Hf O Hf O O O O O Hf O O Hf Hf O O O Hf O O O O O Hf O O O Hf Hf O O O O Hf Hf Hf O O O O Be Be O O Mg O Be Mg Be O O O Be Be O O", "tags": "1110110010101001010011110011100110001110111001110010000001111010000001102221222211111211211112222121222122122211211222111121112111222122112121211111111111111111", "positions_angstrom": [[2.338, 6.179, 12.52], [1.501, 3.356, 12.982], [9.689, 6.895, 9.81], [8.092, 8.083, 7.484], [0.137, 2.717, 8.826], [6.628, 6.754, 12.669], [3.524, 4.917, 7.509], [3.116, 3.634, 6.565], [0.754, 9.633, 10.615], [4.098, 6.416, 5.018], [4.315, 3.026, 11.167], [0.769, 2.7, 5.588], [1.962, 8.854, 11.391], [2.774, 8.664, 5.987], [2.64, 6.227, 7.15], [7.382, 1.444, 9.612], [5.498, 5.743, 5.65], [1.53, 4.789, 12.239], [1.29, 6.825, 5.062], [4.812, 10.078, 5.582], [5.681, 9.906, 10.01], [4.791, 3.506, 9.7], [10.299, 4.118, 9.695], [3.32, 0.782, 10.325], [6.309, 0.128, 5.776], [5.06, 5.32, 7.156], [10.276, 8.292, 15.57], [8.455, 5.196, 11.346], [3.557, 4.401, 9.031], [6.863, 2.955, 7.219], [2.055, 2.389, 6.544], [5.078, 2.154, 8.775], [6.083, 7.018, 9.789], [10.346, 6.828, 7.403], [1.585, 2.335, 8.103], [8.13, 5.674, 8.497], [2.429, 9.581, 12.706], [7.146, 0.088, 10.521], [7.089, 0.228, 12.11], [6.619, 6.899, 5.594], [10.0, 0.151, 10.687], [10.268, 1.454, 9.744], [7.75, 4.559, 13.777], [3.594, 10.123, 8.017], [2.75, 7.057, 5.756], [9.685, 0.674, 12.224], [6.126, 4.361, 9.726], [4.932, 8.784, 13.12], [6.418, 1.572, 5.016], [9.166, 7.465, 5.162], [8.621, 9.867, 10.224], [3.431, 10.082, 6.41], [10.021, 4.987, 5.651], [7.791, 7.989, 5.876], [2.642, 0.963, 6.046], [6.151, 4.342, 5.042], [6.517, 0.387, 7.361], [7.941, 5.805, 12.788], [1.521, 7.327, 11.684], [4.054, 10.076, 9.587], [3.494, 1.711, 11.665], [9.66, 3.036, 7.572], [9.23, 5.311, 9.963], [9.029, 7.041, 8.323], [10.364, 6.546, 5.792], [6.956, 3.012, 5.586], [6.589, 1.735, 8.246], [8.534, 3.008, 5.189], [9.867, 3.431, 5.997], [1.952, 2.185, 11.969], [9.015, 7.478, 14.94], [7.341, 9.453, 5.323], [6.0, 7.358, 21.977], [8.392, 9.107, 19.97], [3.192, 0.358, 21.925], [2.988, 3.605, 16.087], [5.671, 2.108, 20.166], [9.809, 0.354, 20.456], [5.999, 0.359, 21.978], [3.143, 9.109, 19.968], [0.16, 8.935, 17.446], [4.791, 0.152, 18.356], [0.283, 2.143, 16.656], [1.516, 1.615, 18.121], [5.704, 7.997, 14.819], [7.144, 9.107, 21.555], [0.583, 4.802, 16.134], [5.218, 2.114, 17.612], [4.558, 7.358, 20.451], [3.164, 5.599, 16.626], [3.527, 8.946, 17.449], [3.64, 8.078, 15.656], [3.267, 1.791, 16.971], [5.671, 5.607, 20.165], [3.142, 2.109, 19.968], [0.75, 0.355, 21.981], [3.142, 5.611, 19.969], [5.036, 3.332, 15.931], [8.44, 3.859, 21.93], [8.361, 5.809, 17.846], [1.896, 5.605, 21.556], [5.999, 3.859, 21.979], [0.42, 9.107, 20.168], [8.579, 9.666, 17.073], [7.145, 5.607, 21.556], [1.895, 2.106, 21.556], [8.733, 6.173, 15.909], [7.144, 2.107, 21.556], [0.75, 3.856, 21.984], [3.191, 3.858, 21.924], [7.02, 7.326, 18.04], [4.471, 7.416, 18.381], [8.392, 2.109, 19.971], [5.184, 7.49, 11.418], [1.805, 7.613, 17.657], [3.192, 7.358, 21.927], [9.808, 7.356, 20.456], [4.559, 3.859, 20.452], [5.681, 6.14, 15.605], [9.864, 4.33, 18.284], [6.853, 4.615, 17.501], [1.236, 5.579, 17.884], [0.42, 5.606, 20.169], [8.795, 0.977, 14.414], [7.676, 8.351, 14.737], [9.933, 7.186, 18.335], [0.419, 2.106, 20.171], [5.156, 5.72, 17.514], [4.595, 3.886, 18.398], [1.881, 10.154, 17.403], [0.752, 7.356, 21.98], [1.896, 9.105, 21.555], [9.808, 3.856, 20.457], [10.226, 0.403, 18.363], [8.441, 7.358, 21.93], [8.441, 0.356, 21.928], [5.635, 9.202, 16.466], [6.88, 9.329, 17.988], [4.559, 0.359, 20.453], [8.848, 1.266, 16.434], [5.67, 9.109, 20.165], [7.021, 1.287, 17.256], [8.392, 5.61, 19.971], [9.232, 6.635, 13.498], [9.863, 1.673, 13.435], [3.867, 9.973, 13.025], [10.469, 3.066, 13.505], [2.409, 6.343, 14.099], [9.602, 4.566, 14.656], [2.458, 3.301, 14.275], [2.934, 6.733, 15.42], [6.822, 4.266, 15.466], [6.542, 5.702, 9.215], [4.224, 0.933, 12.838], [1.925, 3.679, 18.037], [8.72, 3.303, 16.049], [8.272, 0.375, 13.013], [10.135, 3.626, 16.829], [3.395, 8.738, 10.379], [3.831, 6.189, 11.859]]}, "structure_after_r2SCAN": {"cell_angstrom": [10.5, 10.5, 27.0], "elements": "Si Si O O Si O Si O O O O O Si O O O Si O O O O Si O O Si O O O O O Si O O O O O O Si O O Si O O O Si O O O O O O Si O Si O O O Si O Si Si O Si Si Si Si Si O Si O Si O O O O Hf O Hf O O Hf O O Hf Hf Hf O Hf Hf O Hf O O O O O O O O Hf Hf O O O Hf Hf O Hf O O O O O Hf O O Hf Hf O O O Hf O O O O O Hf O O O Hf Hf O O O O Hf Hf Hf O O O O Be Be O O Mg O Be Mg Be O O O Be Be O O", "tags": "1110110010101001010011110011100110001110111001110010000001111010000001102221222211111211211112222121222122122211211222111121112111222122112121211111111111111111", "positions_angstrom": [[2.329, 6.171, 12.254], [1.394, 3.39, 12.786], [9.706, 6.894, 9.792], [8.092, 8.083, 7.484], [0.135, 2.701, 8.82], [6.591, 6.949, 12.448], [3.524, 4.917, 7.509], [3.116, 3.634, 6.565], [0.714, 9.603, 10.39], [4.098, 6.416, 5.018], [4.35, 3.012, 11.167], [0.769, 2.7, 5.588], [1.894, 8.848, 11.214], [2.774, 8.664, 5.987], [2.64, 6.227, 7.15], [7.345, 1.447, 9.63], [5.498, 5.743, 5.65], [1.421, 4.828, 12.043], [1.29, 6.825, 5.062], [4.812, 10.078, 5.582], [5.671, 9.868, 9.977], [4.786, 3.488, 9.682], [10.318, 4.117, 9.667], [3.349, 0.78, 10.324], [6.309, 0.128, 5.776], [5.06, 5.32, 7.156], [10.345, 8.612, 15.031], [8.337, 5.203, 11.164], [3.55, 4.388, 9.026], [6.863, 2.955, 7.219], [2.055, 2.389, 6.544], [5.06, 2.141, 8.748], [6.024, 6.988, 9.565], [10.346, 6.828, 7.403], [1.585, 2.335, 8.103], [8.13, 5.674, 8.497], [2.3, 9.578, 12.545], [7.132, 0.071, 10.521], [7.078, 0.177, 12.096], [6.619, 6.899, 5.594], [9.953, 0.096, 10.612], [10.214, 1.45, 9.726], [7.741, 4.787, 13.541], [3.594, 10.123, 8.017], [2.75, 7.057, 5.756], [9.678, 0.482, 12.177], [6.127, 4.329, 9.674], [4.84, 8.844, 12.796], [6.418, 1.572, 5.016], [9.166, 7.465, 5.162], [8.57, 9.83, 10.121], [3.431, 10.082, 6.41], [10.021, 4.987, 5.651], [7.791, 7.989, 5.876], [2.642, 0.963, 6.046], [6.151, 4.342, 5.042], [6.517, 0.387, 7.361], [7.892, 5.989, 12.516], [1.49, 7.311, 11.448], [4.067, 10.095, 9.558], [3.475, 1.729, 11.646], [9.66, 3.036, 7.572], [9.246, 5.307, 9.879], [9.029, 7.041, 8.323], [10.364, 6.546, 5.792], [6.956, 3.012, 5.586], [6.589, 1.735, 8.246], [8.534, 3.008, 5.189], [9.867, 3.431, 5.997], [1.923, 2.224, 11.819], [9.048, 7.877, 14.4], [7.341, 9.453, 5.323], [5.957, 7.682, 21.526], [8.35, 9.43, 19.519], [3.15, 0.681, 21.473], [3.185, 3.89, 15.749], [5.628, 2.431, 19.715], [9.766, 0.677, 20.004], [5.957, 0.682, 21.526], [3.1, 9.432, 19.516], [0.149, 9.22, 16.926], [4.762, 0.398, 17.904], [0.261, 2.502, 16.27], [1.511, 1.944, 17.669], [5.838, 8.231, 14.377], [7.101, 9.43, 21.103], [0.291, 5.282, 15.791], [5.27, 2.343, 17.256], [4.515, 7.681, 19.999], [3.206, 5.906, 16.28], [3.51, 9.273, 16.947], [3.712, 8.376, 15.183], [3.304, 2.079, 16.638], [5.628, 5.93, 19.714], [3.099, 2.432, 19.517], [0.708, 0.678, 21.529], [3.099, 5.934, 19.517], [5.165, 3.418, 15.518], [8.398, 4.182, 21.478], [8.397, 6.13, 17.363], [1.853, 5.928, 21.104], [5.957, 4.182, 21.528], [0.378, 9.43, 19.716], [8.593, 9.805, 16.672], [7.102, 5.93, 21.104], [1.853, 2.429, 21.104], [8.484, 6.76, 15.454], [7.102, 2.43, 21.104], [0.707, 4.179, 21.532], [3.148, 4.181, 21.472], [6.967, 7.548, 17.701], [4.445, 7.8, 17.944], [8.349, 2.432, 19.52], [5.08, 7.528, 11.127], [1.81, 7.932, 17.119], [3.149, 7.681, 21.475], [9.765, 7.679, 20.004], [4.516, 4.182, 20.0], [5.67, 6.424, 15.241], [9.829, 4.591, 17.924], [6.88, 4.921, 17.118], [1.233, 5.92, 17.43], [0.377, 5.929, 19.717], [8.764, 1.048, 14.305], [7.865, 8.958, 13.958], [9.96, 7.487, 17.88], [0.377, 2.429, 19.719], [5.234, 6.094, 17.181], [4.594, 4.183, 17.922], [1.844, 10.477, 16.948], [0.709, 7.679, 21.529], [1.854, 9.428, 21.103], [9.765, 4.178, 20.005], [10.159, 0.728, 17.892], [8.398, 7.681, 21.479], [8.398, 0.68, 21.477], [5.771, 9.453, 15.98], [6.876, 9.609, 17.589], [4.517, 0.682, 20.001], [8.871, 1.528, 16.213], [5.628, 9.432, 19.713], [7.05, 1.402, 17.078], [8.349, 5.933, 19.519], [9.22, 6.856, 13.071], [9.704, 1.659, 13.205], [3.72, 9.966, 12.903], [10.351, 3.07, 13.219], [2.491, 6.394, 13.816], [9.576, 4.721, 14.264], [2.332, 3.455, 14.093], [3.046, 6.991, 15.046], [6.819, 4.447, 15.154], [6.535, 5.65, 9.114], [4.08, 0.946, 12.886], [1.927, 4.005, 17.508], [8.658, 3.56, 15.743], [8.211, -0.022, 13.148], [10.068, 3.939, 16.482], [3.358, 8.737, 10.256], [3.801, 6.14, 11.549]]}, "run_times": ["melt and quench of 2 cells with the learned potential PET-MAD, 64 runs (160 atoms): 1,995 to 9,053 s each on 4 vCPUs (AMD EPYC, Intel Xeon).", "r²SCAN relaxation, 128 runs (160 atoms): 138 to 1,126 s each on 16 vCPUs (AMD EPYC, Intel Xeon).", "HSE06 single point, 4 runs (160 atoms): 583 to 738 s each on 16 vCPUs (Intel Xeon)."]}